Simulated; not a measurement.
{"formula": "AgAuAl2O4", "space_group": "P-6m2", "property": "elastic stiffness", "method": {"name": "r²SCAN, from the stresses under strains of about 1% with the atoms relaxed, at 0 K", "program": "dft", "known_error": "In our tests of r²SCAN on semiconductors and insulators without moments, the bulk modulus was typically 6% from the measured one (167 crystals), and the shear modulus 4%, mostly too high (57)."}, "notes": ["The constants are the independent ones, in Voigt's notation, with x along a and y in the plane of a and b.", "The first three moduli are a polycrystal's, as Hill's means of Reuss's and Voigt's bounds, and they give the sound speeds and the Debye temperature. The hydrostatic bulk modulus is a single crystal's, in the limit of zero pressure. The minimum conductivity is Cahill's estimate of what vibrations alone would carry in the same solid fully disordered, at high temperature, and isn't the crystal's.", "An elastically stable crystal can still have unstable vibrations.", "The values leave out spin–orbit coupling.", "The remaining notes are on the crystal's structure and ground state.", "r²SCAN puts Cu's and Ag's filled d levels too high, so such a compound's gap is typically 0.8 to 1.5 eV too narrow, and can close."], "caution": "Some of these results are doubtful; see the notes after them.", "values": {"bulk_modulus_GPa": 184, "shear_modulus_GPa": 68.3, "young_modulus_GPa": 182, "poisson_ratio": 0.34, "elastically_stable": true, "elastic_constants_GPa": {"C11": 322, "C12": 97.3, "C13": 84.5, "C33": 509, "C44": 23.3}, "density_g_per_cm3": 7.93, "hydrostatic_bulk_modulus_GPa": 181, "bulk_modulus_bounds_GPa": [181, 187], "shear_modulus_bounds_GPa": [45.7, 91.0], "universal_anisotropy_index": 5.0, "bulk_over_shear_modulus": 2.7, "young_moduli_along_x_y_z_GPa": [286, 286, 475], "linear_compressibilities_along_x_y_z_per_TPa": [2.13, 2.13, 1.26], "longitudinal_sound_speed_km_per_s": 5.89, "transverse_sound_speed_km_per_s": 2.94, "mean_sound_speed_km_per_s": 3.29, "debye_temperature_K": 440, "minimum_lattice_thermal_conductivity_W_per_m_K": 1.3}, "structure": {"cell": {"a": 2.89, "c": 12.245}, "sites": [["Ag", "1a", 0, 0, 0], ["Au", "1d", "1/3", "2/3", 0.5], ["Al", "2i", "2/3", "1/3", 0.2501], ["O", "2g", 0, 0, 0.1723], ["O", "2h", "1/3", "2/3", 0.3273]], "relaxed_in": "r²SCAN", "starting_structure": "a calculated one from the Open Quantum Materials Database"}, "ground_state": {"method": "r²SCAN", "program": "dft", "energy_above_hull_meV_per_atom": 11, "magnetic_order": "none"}, "notes_on_the_results": {"notes": ["The crystal is so anisotropic that its polycrystal's shear modulus, and what follows from that, is only a rough guide."]}, "run_times": {"this_property": ["r²SCAN relaxation in a fixed cell for the elastic constants, 3 runs (8 atoms, 784 k-points): from 16 s (2 steps) to 25 s (3 steps) on 4 vCPUs (AMD EPYC), summing to 61 s.", "r²SCAN relaxation in a fixed cell for the elastic constants, 2 runs (8 atoms, 784 k-points, 5 steps): 28 to 30 s each on 16 vCPUs (AMD EPYC).", "r²SCAN single point for the elastic constants (8 atoms, 784 k-points): 11 s on 4 vCPUs (AMD EPYC).", "Together these used 20 vCPU-minutes."]}}